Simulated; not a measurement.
{"material": "Hf0.5Zr0.5O2 with Fe on 18.8% of the cation sites and compensating vacancies on 4.69% of the O sites, stress-free", "series": ["Hf0.5Zr0.5O2 with 6 X on cation sites and 3 anion vacancies, in a cell of 32 formula units, stress-free: the element X changes", "Hf0.5Zr0.5O2 with 2n Fe on cation sites and n anion vacancies, in a cell of 32 formula units, stress-free: the number n changes", "Fluorite oxides with 6 Fe on cation sites and 3 anion vacancies, in a cell of 32 formula units, stress-free: the host changes"], "method": "Plane-wave PAW DFT in our DFT code, with static nuclei, in a neutral periodic cell of 32 formula units, Hf13Zr13Fe6O61. Structures were searched with the learned potential PET-MAD, which also proposed the steps, and relaxed on r²SCAN+rVV10's forces at the k-point (¼, ¼, ¼). Values in r²SCAN, PBEsol and LDA are each relaxed again in that functional, on its own lattice, and HSE06's are single points on the r²SCAN+rVV10 structures. Energies, gaps and charges are taken on four k-points that include Γ, after a search for lower electronic states, which also tries spin in the main method, and in the others if the gap is narrow. A gap is between the last filled and the first empty level there, a defect's included. The smooth cutoff is centred at 570 eV, or 510 eV in HSE06. The cell's edges are free and its angles held, but for the monoclinic phase's own. The polar phase's long axis is a, its polar and spacer layers alternate along b, and its polar axis is c. Space groups are those of the pure oxides. Each phase was tested for a plateau by relaxing its atoms further, towards 0.001 eV/Å, and then its cell if they moved, and any fall of over 0.5 meV per formula unit was kept. The cations are in one fixed quasi-random arrangement. The moments of Fe start high and parallel, and there is no Hubbard U. The search for lower states seldom changes that order, though opposed moments can lie lower, and by unlike amounts in different structures. Coordinations are Hoppe's effective ones, with their weighted bond lengths. PET-MAD tried each compensating vacancy or guest anion on each site in turn, separately in each stress-free phase. With several such vacancies that reaches only a few of their arrangements, so a phase's lowest one may lie several to tens of meV per formula unit under the one that is given. The search for the tetragonal phase leans against forms in which Hf and Zr lose their eighth bond, and of two searches for a sevenfold phase, one that keeps it whole is preferred to one that half collapses. Two cells' levels are lined up by the mean electrostatic potential at their O atoms. There is no vibrational, surface or interface energy.", "known_errors": ["The checks against measurements give mean differences, for r²SCAN+rVV10 unless another method is named. Our marks were set beforehand. A value's is in brackets, and changes between compositions or stresses have to be within 50% of their size, with 80% going the right way.", "The polar phase's lattice constants, against measured ones of HfO2 with Ce, Y or Zr and of ZrO2: 0.6% off on 16 values (mark 1%). This met our marks.", "The HSE06 gap, against a film of Hf0.5Zr0.5O2: 6% too high on 1 value (mark 10%). This met our marks.", "The tetragonal phase's energy over the monoclinic's at 0 K, against the heats of that change in hot HfO2 and ZrO2: 28% too high on 2 values (mark 30%); the change is 98% off. This missed our marks.", "Whether the dopants with which one lab found a high remanent polarisation (Y, La, Sr, Ba, Nd, Sm and Er) favour polar over monoclinic HfO2, at 6.25%, more than those with a low one (Al, Ga, In, Mg, Co and Ni): 42 of 42 pairs go the right way. This met our marks. The order within either group wasn't tested.", "Which way HfO2's phases move with more Y, Sr, Ba, Mg or Ce, against experiment: 5 of 6 go the right way. This met our marks. The wrong one is Mg's.", "Other dopants weren't checked, nor the effects of vacancies or strain.", "VASP's r²SCAN+rVV10 differs by 6% on 23 energies (of 36 meV per formula unit on average).", "In undoped crystals, on 33 energies (of 47 meV per formula unit on average), the differences from the RPA are 6% for r²SCAN+rVV10, 33% for r²SCAN, 13% for PBEsol, 35% for LDA and 50% for HSE06.", "A doped cell's stress-free phases are searched twice, the second time harder. So a lower form may remain.", "Another quasi-random arrangement of the dopants changed 84 energies between phases by 24% on average, and 28 meV per formula unit at most."], "doubts": ["Some of these results are doubtful; see the notes after them."], "energy_over_the_polar_phase_meV_per_formula_unit": {"monoclinic (P2₁/c)": {"r²SCAN+rVV10": -53.3, "r²SCAN": -70.4, "PBEsol": -66.1, "LDA": -53.7, "HSE06": -85.8, "methods_agree_on_the_sign": "yes"}, "antipolar orthorhombic (Pbca)": {"r²SCAN+rVV10": -10.4, "r²SCAN": -8.7, "PBEsol": -8.7, "LDA": -8.8, "HSE06": -8.7, "methods_agree_on_the_sign": "yes"}, "tetragonal (P4₂/nmc)": {"r²SCAN+rVV10": -21.4, "r²SCAN": -22.4, "PBEsol": -22.3, "LDA": -27.0, "HSE06": -28.5, "methods_agree_on_the_sign": "yes"}}, "lowest_of_these": {"r²SCAN+rVV10": "monoclinic", "r²SCAN": "monoclinic", "PBEsol": "monoclinic", "LDA": "monoclinic", "HSE06": "monoclinic"}, "r²SCAN+rVV10_over_the_polar_phase_in_two_other_quasi_random_arrangements_searched_once_meV_per_formula_unit": [{"monoclinic": -93.2, "antipolar": -38.1, "tetragonal": -59.5}, {"monoclinic": -38.1, "antipolar": -12.2, "tetragonal": -39.1}], "changes": {"from": "Hf0.5Zr0.5O2, stress-free", "the monoclinic (P2₁/c) phase's energy over the polar phase's, in meV per formula unit": {"r²SCAN+rVV10": -14.4, "r²SCAN": -14.7, "PBEsol": -9.7, "LDA": -9.5, "HSE06": -20.2, "methods_agree_on_the_sign": "yes"}, "the antipolar orthorhombic (Pbca) phase's energy over the polar phase's, in meV per formula unit": {"r²SCAN+rVV10": 6.4, "r²SCAN": 4.3, "PBEsol": 5.3, "LDA": 7.1, "HSE06": 1.8, "methods_agree_on_the_sign": "too close to tell"}, "the tetragonal (P4₂/nmc) phase's energy over the polar phase's, in meV per formula unit": {"r²SCAN+rVV10": -75.3, "r²SCAN": -78.8, "PBEsol": -72.8, "LDA": -66.2, "HSE06": -82.7, "methods_agree_on_the_sign": "yes"}, "the polar phase's gap, in eV": {"r²SCAN+rVV10": -3.11, "r²SCAN": -3.11, "PBEsol": -3.58, "LDA": -3.85, "HSE06": -2.39, "methods_agree_on_the_sign": "yes"}, "the polar phase's last filled and first empty levels, in eV": {"HSE06": [0.45, -1.94]}}, "phases": {"polar orthorhombic (Pca2₁)": {"search": "PET-MAD relaxed 531 starts, of which 108 kept this phase, and r²SCAN+rVV10 refined 14.", "r²SCAN+rVV10": {"a_b_c_A": [5.204, 5.013, 5.045], "volume_per_cation_site_A3": 32.9, "by_element": {"Fe": {"coordination": 5.1, "bond_A": 2.009, "bader_charge_e": 1.84}, "Hf": {"coordination": 6.5, "bond_A": 2.12, "bader_charge_e": 2.72}, "Zr": {"coordination": 6.6, "bond_A": 2.136, "bader_charge_e": 2.68}, "O": {"coordination": 3.3, "bond_A": 2.104, "bader_charge_e": -1.33}}, "mean_anion_shifts_from_fluorite_A": {"tetragonal_along_a": 0.34, "polar_along_c": 0.248, "antipolar_along_c": 0.282}, "moment_muB": 30.0, "rms_shift_from_the_pure_phase_A": 0.16}, "r²SCAN": {"a_b_c_A": [5.222, 5.025, 5.06]}, "PBEsol": {"a_b_c_A": [5.199, 5.01, 5.04]}, "LDA": {"a_b_c_A": [5.148, 4.97, 4.995]}, "gap_eV": {"r²SCAN+rVV10": 1.47, "r²SCAN": 1.47, "PBEsol": 0.45, "LDA": 0.2, "HSE06": 3.33}, "lowest_sites_found": [{"what": "anion vacancy", "bonded_sites": ["Fe", "Fe", "Zr"], "nearest_dopant_A": 2.0, "nearest_vacancy_A": 2.8}, {"what": "anion vacancy", "bonded_sites": ["Fe", "Fe", "Hf"], "nearest_dopant_A": 2.0, "nearest_vacancy_A": 2.8}, {"what": "anion vacancy", "bonded_sites": ["Fe", "Fe", "Hf", "Hf"], "nearest_dopant_A": 2.1, "nearest_vacancy_A": 2.8}]}, "monoclinic (P2₁/c)": {"search": "PET-MAD relaxed 227 starts, of which 212 kept this phase, and r²SCAN+rVV10 refined 11.", "r²SCAN+rVV10": {"a_b_c_A": [5.276, 5.109, 5.132], "angles_deg": [90.0, 90.0, 99.4], "volume_per_cation_site_A3": 34.12, "by_element": {"Fe": {"coordination": 5.0, "bond_A": 1.998, "bader_charge_e": 1.86}, "Hf": {"coordination": 6.4, "bond_A": 2.109, "bader_charge_e": 2.71}, "Zr": {"coordination": 6.6, "bond_A": 2.135, "bader_charge_e": 2.68}, "O": {"coordination": 3.3, "bond_A": 2.1, "bader_charge_e": -1.33}}, "moment_muB": 30.0}, "r²SCAN": {"a_b_c_A": [5.298, 5.128, 5.142], "angles_deg": [90.0, 90.0, 99.6]}, "PBEsol": {"a_b_c_A": [5.276, 5.108, 5.133], "angles_deg": [90.0, 90.0, 99.9]}, "LDA": {"a_b_c_A": [5.224, 5.062, 5.094], "angles_deg": [90.0, 90.0, 99.8]}, "gap_eV": {"r²SCAN+rVV10": 1.44, "r²SCAN": 1.46, "PBEsol": 0.42, "LDA": 0.12, "HSE06": 3.32}, "last_filled_and_first_empty_levels'_shifts_from_the_polar_phase_eV": {"HSE06": [-0.1, -0.11]}, "lowest_sites_found": [{"what": "anion vacancy", "bonded_sites": ["Fe", "Fe", "Hf"], "nearest_dopant_A": 2.0, "nearest_vacancy_A": 2.8}, {"what": "anion vacancy", "bonded_sites": ["Fe", "Fe", "Hf"], "nearest_dopant_A": 2.1, "nearest_vacancy_A": 2.8}, {"what": "anion vacancy", "bonded_sites": ["Fe", "Hf", "Hf"], "nearest_dopant_A": 2.1, "nearest_vacancy_A": 5.6}]}, "antipolar orthorhombic (Pbca)": {"search": "PET-MAD relaxed 307 starts, of which 236 kept this phase, and r²SCAN+rVV10 refined 18.", "r²SCAN+rVV10": {"a_b_c_A": [5.197, 4.996, 5.051], "volume_per_cation_site_A3": 32.78, "by_element": {"Fe": {"coordination": 5.1, "bond_A": 2.004, "bader_charge_e": 1.84}, "Hf": {"coordination": 6.6, "bond_A": 2.126, "bader_charge_e": 2.72}, "Zr": {"coordination": 6.6, "bond_A": 2.134, "bader_charge_e": 2.68}, "O": {"coordination": 3.3, "bond_A": 2.104, "bader_charge_e": -1.33}}, "moment_muB": 30.0}, "r²SCAN": {"a_b_c_A": [5.21, 5.01, 5.066]}, "PBEsol": {"a_b_c_A": [5.196, 4.989, 5.047]}, "LDA": {"a_b_c_A": [5.153, 4.946, 5.003]}, "gap_eV": {"r²SCAN+rVV10": 1.45, "r²SCAN": 1.48, "PBEsol": 0.41, "LDA": 0.12, "HSE06": 3.37}, "last_filled_and_first_empty_levels'_shifts_from_the_polar_phase_eV": {"HSE06": [0.0, 0.04]}, "lowest_sites_found": [{"what": "anion vacancy", "bonded_sites": ["Fe", "Fe", "Zr"], "nearest_dopant_A": 2.0, "nearest_vacancy_A": 2.8}, {"what": "anion vacancy", "bonded_sites": ["Fe", "Fe", "Hf"], "nearest_dopant_A": 2.0, "nearest_vacancy_A": 2.8}, {"what": "anion vacancy", "bonded_sites": ["Fe", "Fe", "Hf", "Zr"], "nearest_dopant_A": 2.2, "nearest_vacancy_A": 3.7}]}, "tetragonal (P4₂/nmc)": {"search": "PET-MAD relaxed 267 starts, of which 231 kept this phase, and r²SCAN+rVV10 refined 12.", "r²SCAN+rVV10": {"a_b_c_A": [5.134, 5.078, 5.053], "volume_per_cation_site_A3": 32.93, "by_element": {"Fe": {"coordination": 4.7, "bond_A": 1.964, "bader_charge_e": 1.86}, "Hf": {"coordination": 6.7, "bond_A": 2.134, "bader_charge_e": 2.73}, "Zr": {"coordination": 6.5, "bond_A": 2.138, "bader_charge_e": 2.68}, "O": {"coordination": 3.3, "bond_A": 2.104, "bader_charge_e": -1.33}}, "moment_muB": 30.0, "rms_shift_from_the_pure_phase_A": 0.39, "share_of_Hf_and_Zr_with_eight_bonds_of_those_that_vacancies_allow": 0.62}, "r²SCAN": {"a_b_c_A": [5.153, 5.094, 5.066]}, "PBEsol": {"a_b_c_A": [5.13, 5.075, 5.05]}, "LDA": {"a_b_c_A": [5.077, 5.021, 5.01]}, "gap_eV": {"r²SCAN+rVV10": 1.55, "r²SCAN": 1.58, "PBEsol": 0.5, "LDA": 0.22, "HSE06": 3.55}, "last_filled_and_first_empty_levels'_shifts_from_the_polar_phase_eV": {"HSE06": [0.05, 0.26]}, "lowest_sites_found": [{"what": "anion vacancy", "bonded_sites": ["Fe", "Fe", "Fe", "Hf"], "nearest_dopant_A": 2.1, "nearest_vacancy_A": 3.6}, {"what": "anion vacancy", "bonded_sites": ["Fe", "Hf", "Hf", "Zr"], "nearest_dopant_A": 2.4, "nearest_vacancy_A": 3.2}, {"what": "anion vacancy", "bonded_sites": ["Fe", "Hf", "Hf", "Zr"], "nearest_dopant_A": 2.1, "nearest_vacancy_A": 3.2}]}, "non-polar orthorhombic (Pbcn)": {"search": "PET-MAD relaxed 531 starts, of which 64 kept this phase, and r²SCAN+rVV10 refined 4.", "not_found": "In r²SCAN+rVV10 it relaxed to a structure nearer to the tetragonal phase. It ended 0.38 Å rms from the pure tetragonal phase, with 0 atoms over 0.7 Å from its sites, and 22% of the way to the antipolar phase. That end lies at -19.0 meV per formula unit from the polar phase."}}, "r²SCAN+rVV10_structure_of_the_polar_phase": {"cell_A": [[10.408, 0.0, 0.0], [0.0, 10.026, 0.0], [0.0, 0.0, 10.089]], "fractional_positions": {"Fe": "0.0165 0.9959 0.0059; 0.2155 0.5241 0.2495; 0.5082 0.2222 0.2397; 0.5358 0.5244 0.5268; 0.4976 0.7595 0.7744; 0.7125 0.4933 0.2654", "Hf": "0.0126 0.0081 0.4931; 0.9808 0.2383 0.7484; 0.0171 0.5111 0.4942; 0.9835 0.7409 0.2444; 0.2511 0.2381 0.5027; 0.2603 0.7557 0.5188; 0.4840 0.2382 0.7476; 0.5140 0.5041 0.0038; 0.4897 0.7452 0.2447; 0.7348 0.0070 0.7504; 0.7696 0.2428 0.9979; 0.7650 0.2435 0.4973; 0.7654 0.7363 0.0027", "Zr": "0.9837 0.2471 0.2427; 0.0182 0.5133 0.9963; 0.9805 0.7421 0.7486; 0.2370 0.0157 0.2466; 0.2306 0.0019 0.7490; 0.2574 0.2321 0.9826; 0.2410 0.5087 0.7406; 0.2656 0.7415 0.9968; 0.5179 0.0121 0.9996; 0.5161 0.0055 0.4976; 0.7424 0.0087 0.2466; 0.7320 0.5081 0.7524; 0.7638 0.7344 0.4929", "O": "0.1409 0.1554 0.1273; 0.1122 0.1487 0.3742; 0.1268 0.1399 0.6239; 0.1142 0.1378 0.8710; 0.0866 0.4106 0.1720; 0.2092 0.4105 0.4080; 0.0737 0.4012 0.6627; 0.1848 0.4060 0.9170; 0.1319 0.6535 0.1232; 0.1287 0.6494 0.3738; 0.1294 0.6414 0.6246; 0.1195 0.6432 0.8706; 0.0670 0.9170 0.1843; 0.1917 0.9249 0.4321; 0.0746 0.8994 0.6647; 0.1828 0.9089 0.9308; 0.3857 0.1265 0.1232; 0.3727 0.1416 0.3732; 0.3770 0.0992 0.6205; 0.3682 0.0988 0.8700; 0.3204 0.3352 0.6700; 0.4284 0.3372 0.9292; 0.3742 0.5927 0.1516; 0.3690 0.5867 0.5647; 0.3722 0.6022 0.8717; 0.3207 0.8461 0.1762; 0.4261 0.8314 0.4231; 0.3222 0.8245 0.6954; 0.4398 0.8356 0.9431; 0.6422 0.1400 0.1214; 0.6190 0.1429 0.3726; 0.6303 0.1445 0.6220; 0.6162 0.1475 0.8738; 0.5427 0.3935 0.1848; 0.6633 0.4044 0.4363; 0.5621 0.4112 0.6862; 0.6791 0.4108 0.9341; 0.6312 0.6341 0.1307; 0.6030 0.6412 0.3794; 0.6353 0.6480 0.6315; 0.6167 0.6467 0.8803; 0.5681 0.9120 0.1811; 0.6823 0.9076 0.4292; 0.5631 0.9110 0.6831; 0.6848 0.9108 0.9306; 0.8907 0.1082 0.1178; 0.8680 0.1076 0.3721; 0.8818 0.1023 0.6208; 0.8609 0.1129 0.8680; 0.8133 0.3486 0.1829; 0.9349 0.3418 0.4294; 0.8148 0.3386 0.6777; 0.9339 0.3441 0.9256; 0.8921 0.6138 0.1148; 0.8642 0.5992 0.3658; 0.8847 0.6011 0.6190; 0.8660 0.6079 0.8710; 0.8152 0.8372 0.1806; 0.9357 0.8359 0.4270; 0.8169 0.8398 0.6758; 0.9330 0.8456 0.9288"}}, "notes_on_the_results": {"doubts": ["In the monoclinic phase our DFT code warned of lower_energy_magnetic_state.", "The cell that is listed as tetragonal is so only on average. It has distorted with the cell's own period, and only 62% of the Hf and Zr that could have eight bonds keep them. An undistorted tetragonal phase would lie higher."]}, "run_times": ["one phase's search with PET-MAD, and its r²SCAN+rVV10 relaxations in our DFT code, 20 runs (93 atoms): 1,604 to 10,670 s each on 8 vCPUs (AMD EPYC, Intel Xeon).", "tighter r²SCAN+rVV10 relaxations of the phases in our DFT code, 12 runs (93 atoms): 106 to 632 s each on 8 vCPUs (AMD EPYC, Intel Xeon).", "r²SCAN+rVV10 single points in our DFT code, with a search for lower electronic states and Bader charges (93 atoms): 8,601 s on 8 vCPUs (Intel Xeon).", "the phases, bands and saddle relaxed again in r²SCAN, in our DFT code, with steps from PET-MAD (93 atoms): 17,110 s on 8 vCPUs (Intel Xeon).", "tighter r²SCAN relaxations of the phases in our DFT code (93 atoms): 790 s on 8 vCPUs (Intel Xeon).", "r²SCAN single points in our DFT code, with a search for lower electronic states (93 atoms): 7,529 s on 8 vCPUs (Intel Xeon).", "the phases, bands and saddle relaxed again in PBEsol, in our DFT code, with steps from PET-MAD (93 atoms): 5,232 s on 8 vCPUs (AMD EPYC).", "tighter PBEsol relaxations of the phases in our DFT code (93 atoms): 825 s on 8 vCPUs (Intel Xeon).", "PBEsol single points in our DFT code, with a search for lower electronic states (93 atoms): 1,157 s on 8 vCPUs (AMD EPYC).", "the phases, bands and saddle relaxed again in LDA, in our DFT code, with steps from PET-MAD (93 atoms): 8,484 s on 8 vCPUs (Intel Xeon).", "tighter LDA relaxations of the phases in our DFT code (93 atoms): 287 s on 8 vCPUs (AMD EPYC).", "LDA single points in our DFT code, with a search for lower electronic states (93 atoms): 1,876 s on 8 vCPUs (Intel Xeon).", "HSE06 single points in our DFT code, with a search for lower electronic states (93 atoms): 8,588 s on 16 vCPUs (AMD EPYC).", "r²SCAN+rVV10 single points in our DFT code, with a search for lower electronic states, 2 runs (93 atoms): 726 to 1,296 s each on 8 vCPUs (AMD EPYC, Intel Xeon).", "HSE06 single points in our DFT code, with a search for lower electronic states (93 atoms): 30 s on one H100."]}